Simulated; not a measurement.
{"formula": "SrIrGa4", "space_group": "Cmcm", "property": "relaxed structure and formation energy", "method": {"name": "r²SCAN", "program": "dft", "known_error": "On alloys and other crystals with few anions or none in our tests, it missed measured formation enthalpies by 0.05 eV per atom and volumes by 1.5% on average. Its competing phases and elements may have used any of our builds. Put on one zero, their energies agreed within 0.13 meV per atom in nine of ten, but about one magnetic run in fifty ended in another state."}, "notes": ["A learned potential took the relaxation's first steps, and DFT finished it. No distortion of lower symmetry was looked for, except any that an order of spins or orbitals brings, so the crystal may be unstable against one.", "The values with spin–orbit coupling rest on a further run, with no atom moved. All the others leave it out.", "The hull is built from a list of measured and predicted phases of these elements, in the same method. Most of those were relaxed by a learned potential and then loosely by DFT, which in a few left the potential's cell as it was.", "In our tests the cohesive energies of 22 transition metals missed by 0.4 eV per atom on average, and a compound carries its elements' errors in proportion.", "The states at the Fermi level are averaged over about 0.1 eV.", "A label such as Ga1 counts that element's sites, in the structure's order.", "The formation energy is relative to fcc Sr (ferromagnetic in r²SCAN, unlike the real metal; the moments lower that metal by about 8 meV per Sr atom), fcc Ir and α-Ga."], "values": {"formation_energy_eV_per_atom": -0.488, "energy_above_hull_meV_per_atom": 83, "cohesive_energy_eV_per_atom": 3.87, "band_gap_eV": 0.0, "states_at_fermi_level_per_eV_per_atom": 0.38, "unenhanced_sommerfeld_coefficient_mJ_per_K2_per_mol_of_atoms": 0.9, "density_g_per_cm3": 7.93, "volume_Å3_per_atom": 19.49, "magnetic_order": "none", "formation_energy_with_spin_orbit_eV_per_atom": -0.483, "band_gap_with_spin_orbit_eV": 0.0, "states_at_fermi_level_with_spin_orbit_per_eV_per_atom": 0.38, "dimensions_of_bonding": 3, "is_polar": false, "nearest_neighbours_Å": {"Ir–Ga": 2.46, "Ga–Ga": 2.67, "Sr–Ga": 3.09}, "neighbours": {"Sr": "13 Ga at 3.09 to 3.47 Å and 2 Ir at 3.35 Å", "Ir": "7 Ga (1 at 2.46, 2 at 2.53 and 4 at 2.57 Å) and 2 Sr at 3.35 Å", "Ga1": "6 Ga (4 at 2.95 and 2 at 3.06 Å) and 4 Sr at 3.35 Å", "Ga2": "1 Ir at 2.46 Å, 8 Ga (4 at 2.95 and 4 at 3.16 Å) and 3 Sr (1 at 3.09 and 2 at 3.47 Å) [distorted cuboctahedron]", "Ga3": "3 Ir (1 at 2.53 and 2 at 2.57 Å), 6 Ga (1 at 2.67 and 5 at 3.03 to 3.16 Å) and 3 Sr (2 at 3.15 and 1 at 3.39 Å)"}, "lowest_mixture_of_other_formulas": [{"formula": "Sr2Ir3Ga9", "space_group": "C2/c", "share_of_atoms": 0.778, "formation_energy_eV_per_atom": -0.584, "structure_is_from": "Alexandria"}, {"formula": "SrGa4", "space_group": "I4/mmm", "share_of_atoms": 0.139, "formation_energy_eV_per_atom": -0.479, "structure_is_from": "the Materials Project"}, {"formula": "SrGa2", "space_group": "P6/mmm", "share_of_atoms": 0.083, "formation_energy_eV_per_atom": -0.602, "structure_is_from": "the Materials Project"}], "energy_above_that_mixture_meV_per_atom": 83}, "structure": {"cell": {"a": 4.269, "b": 16.241, "c": 6.748}, "sites": [["Sr", "4c", 0, 0.3796, 0.25], ["Ir", "4c", 0, 0.7207, 0.25], ["Ga", "4a", 0, 0, 0], ["Ga", "4c", 0, 0.5695, 0.25], ["Ga", "8f", 0, 0.1874, 0.0523]], "relaxed_in": "r²SCAN", "before_relaxation": {"source": "a calculated one from the Alexandria database", "space_group": "Cmcm", "cell": {"a": 4.319, "b": 16.374, "c": 6.815}, "sites": [["Sr", "4c", 0, 0.3789, 0.25], ["Ir", "4c", 0, 0.7207, 0.25], ["Ga", "4a", 0, 0, 0], ["Ga", "4c", 0, 0.5692, 0.25], ["Ga", "8f", 0, 0.1869, 0.052]]}}, "notes_on_the_results": {"notes": ["Another structure of this formula, one built by analogy with a form of SrIrIn₄, in space group Pmma, lies 45 meV per atom below the crystal. That structure has a formation energy of −0.534 eV per atom and 19.5 Å³ per atom, and is listed with 12 atoms in its primitive cell. On its own mesh of k-points, that structure's gap is zero in r²SCAN.", "No lower state came from starting with parallel or opposed spins."]}, "run_times": {"relaxation_and_ground_state": ["The learned potential PET-MAD, first guess at the structure, which DFT may not use (12 atoms): 13 s on 4 vCPUs (AMD EPYC).", "r²SCAN single point, 7 runs (12 atoms): from 14 s (160 k-points, light settings) to 36 s (160 k-points, spin-polarised, light settings) on 4 vCPUs (Intel Xeon), summing to 2.8 min.", "r²SCAN single point, 4 runs (24 atoms, spin-polarised, light settings): from 9 s (80 k-points) to 37 s (96 k-points) on 16 vCPUs, summing to 1.7 min.", "r²SCAN relaxation (12 atoms, 162 k-points, 5 steps): 13 s on 16 vCPUs (Intel Xeon).", "r²SCAN single point with band energies (12 atoms, 200 k-points, bands at 190 k-points): 31 s on 16 vCPUs (Intel Xeon).", "r²SCAN single point with density of states (12 atoms, 135 k-points, 1,080-point k-mesh for the density of states): 27 s on 16 vCPUs (Intel Xeon).", "r²SCAN+SOC single point with density of states (12 atoms, 135 k-points, 1,080-point k-mesh for the density of states): 61 s on 16 vCPUs (Intel Xeon).", "Together these used 75 vCPU-minutes."]}}